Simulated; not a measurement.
{"material": "amorphous Zn₇₄In₁₆W₁₀ oxide", "family": "amorphous oxide semiconductors", "design": {"base": "Zn", "second": "In", "second_percent": 16, "third": "W", "third_percent": 10, "fourth": null, "fourth_percent": 0}, "nominal_atomic_percent": {"In": 7.02, "O": 56.14, "W": 4.39, "Zn": 32.46}, "method": "One cell of this glass, which learned potentials quenched from the melt and DFT then relaxed. One cell's values scatter about the glass's. Springs kept the hot anions from pairing. So fast a quench leaves more disorder than a real glass has, and the composition may really crystallise or unmix. VASP then calculated the cells in r²SCAN+rVV10 at one k-point, without spin. A cell counts as relaxed if no force is over 0.15 eV/Å. A learned potential proposes how the ions follow a strain or a field, and directions in which it slides are pinned. That can leave one cell's modulus a fifth too high. The moduli are Voigt's averages, an upper bound. Neighbours are counted within 1.32 times the cation's usual distance to its three nearest anions, and their means are over the cations. The mean bond length averages each kind of bond's median. The formation energy is from the elements' crystals and molecules, whose runs had their own cutoff and k-meshes, with no correction. The electrons' responses are plain r²SCAN's. ε∞ is from our DFT code, by perturbation theory on a 3×3×3 mesh, with the cells as VASP had relaxed them. The ions' part of κ is VASP's, with Born charges from a finite field at one k-point. The spectrum is VASP's, of independent electrons on a 3×3×3 mesh, with the empty bands raised by HSE06's shift. Tauc's line is fitted where α is 30,000 to 200,000 per cm, and no gap is given where it ends well below the cells' lowest transitions. The index is at 633 nm, from our DFT code's ε∞, with that spectrum's dispersion.", "check_against_measurements": {"summary": "Against measurements on dense films and bulk glasses of oxides and oxynitrides, this method's mean error, and its root-mean-square error in a change, were: density 1% low and 5% (45 cases); Young's modulus 18% low and 21% (29 cases); index 1% high and 3% (34 cases); dielectric constant κ 3% low and 37% (76 cases); Tauc gap 13% low and 23% (31 cases, and 1 with no value). Over amorphous materials of all sorts, they were 1% high and 2% for 50 bond lengths, and 1% high and 13% for 53 coordination numbers. No formation energy or thermal conductivity was compared. Those cases had ε∞ from VASP's finite field at one k-point, so the index and κ with our DFT code's ε∞ haven't been compared with measurements.", "properties": {"density": {"bar": "met", "least_change_taken_as_resolved": "12%"}, "Young's modulus": {"bar": "missed, with an error in a change of 21% (23% among films), against a bar of 11% and 64% for predicting no change", "least_change_taken_as_resolved": "26%"}, "refractive index": {"bar": "missed, with an error in a change of 4.1% among films, against a bar of 3.5% and 19% for predicting no change", "least_change_taken_as_resolved": "7%"}, "dielectric constant κ": {"bar": "missed, with an error in a change of 37% (45% among films), against a bar of 15% and 90% for predicting no change", "least_change_taken_as_resolved": "57%"}, "mean bond length": {"bar": "missed, with an error in a change of 2.7% among films, against a bar of 2% and 22% for predicting no change", "least_change_taken_as_resolved": "4%"}, "mean coordination number": {"bar": "missed, with an error in a change of 13% (15% among films), against a bar of 10% and 69% for predicting no change", "least_change_taken_as_resolved": "17%"}}}, "atoms_in_the_cell": {"In": 6, "O": 56, "W": 5, "Zn": 32}, "density_g_per_cm3": 6.425, "youngs_modulus_gpa": 100.351, "mean_coordination": 4.86, "mean_bond_length_angstrom": 2.014, "formation_energy_ev_per_atom": -1.755, "static_dielectric_constant": 16.517, "refractive_index": 2.141, "bulk_modulus_gpa": 112.026, "shear_modulus_gpa": 37.148, "electronic_dielectric_constant": 4.363, "hse06_gap_between_levels_at_gamma_ev": 3.247, "failures": [], "structure_from_the_learned_potential": {"cubic_cell_side_angstrom": 10.601, "positions_angstrom": {"In": [[6.9, 8.706, 3.039], [0.383, 3.902, 7.332], [5.749, 3.413, 3.79], [0.477, 4.846, 0.054], [7.83, 0.887, 3.916], [0.625, 2.448, 2.084]], "O": [[1.027, 3.375, 9.26], [0.758, 8.672, 10.088], [7.466, 4.816, 3.822], [4.324, 3.282, 9.835], [6.609, 9.206, 9.046], [8.829, 3.52, 7.331], [6.914, 1.439, 0.005], [10.299, 6.588, 1.074], [0.68, 0.83, 0.768], [9.43, 8.328, 7.363], [1.941, 6.356, 10.448], [4.648, 4.443, 2.322], [0.395, 7.3, 4.761], [6.71, 4.056, 8.777], [3.337, 9.523, 3.925], [6.143, 10.294, 4.384], [4.186, 5.958, 8.03], [9.473, 0.431, 8.371], [9.113, 2.451, 10.215], [2.429, 6.997, 2.398], [1.541, 1.735, 3.778], [1.28, 2.017, 6.581], [7.25, 4.224, 0.953], [2.092, 0.919, 9.001], [1.421, 5.734, 6.88], [2.86, 8.993, 0.832], [4.694, 0.393, 9.519], [5.664, 9.318, 1.434], [7.458, 6.978, 1.762], [8.723, 9.764, 3.027], [7.726, 5.95, 6.779], [9.733, 3.985, 1.589], [7.675, 6.546, 9.49], [5.285, 7.346, 3.488], [9.856, 5.326, 8.83], [4.293, 2.064, 4.544], [3.768, 8.654, 8.649], [9.212, 0.834, 5.549], [8.765, 9.382, 0.1], [3.681, 1.234, 1.523], [5.123, 5.13, 5.485], [1.953, 3.947, 1.48], [4.078, 0.043, 6.746], [3.305, 7.221, 5.727], [7.062, 2.449, 5.216], [2.575, 4.727, 4.655], [5.013, 6.562, 0.065], [6.642, 1.975, 2.39], [10.299, 3.913, 5.109], [0.419, 8.771, 2.294], [6.442, 1.005, 7.628], [1.217, 9.36, 6.412], [5.858, 8.705, 6.717], [9.155, 1.715, 2.374], [3.242, 3.754, 7.036], [7.915, 7.71, 4.686]], "W": [[8.089, 2.659, 1.058], [8.081, 5.194, 8.357], [1.358, 7.844, 1.007], [3.567, 5.523, 6.358], [5.015, 9.801, 8.167]], "Zn": [[9.867, 9.132, 9.07], [2.6, 0.211, 0.13], [9.657, 8.251, 3.832], [1.967, 8.467, 4.723], [7.82, 0.096, 9.515], [5.683, 6.023, 1.856], [3.985, 8.444, 2.371], [2.131, 0.261, 7.203], [5.528, 1.094, 5.759], [7.665, 8.095, 6.614], [6.148, 8.118, 10.556], [4.775, 8.895, 5.126], [3.413, 7.027, 9.539], [0.102, 1.917, 5.033], [2.673, 2.795, 5.318], [9.886, 10.251, 1.483], [8.737, 7.463, 0.351], [2.867, 5.192, 2.777], [5.163, 4.998, 9.547], [0.507, 7.442, 6.839], [10.048, 10.1, 6.601], [2.821, 2.74, 8.701], [8.372, 3.972, 5.34], [8.56, 5.405, 2.271], [0.773, 5.452, 4.785], [3.732, 3.134, 1.076], [0.208, 1.488, 9.502], [5.76, 2.16, 9.08], [3.267, 0.779, 3.39], [5.506, 0.63, 1.185], [8.194, 1.68, 7.113], [6.536, 6.305, 4.714]]}}, "structure_relaxed_by_dft": {"cubic_cell_side_angstrom": 10.59, "positions_angstrom": {"In": [[6.899, 8.685, 3.047], [0.385, 3.91, 7.33], [5.724, 3.426, 3.81], [0.467, 4.838, 0.054], [7.81, 0.891, 3.899], [0.618, 2.451, 2.09]], "O": [[1.025, 3.371, 9.257], [0.787, 8.658, 10.063], [7.45, 4.814, 3.827], [4.32, 3.271, 9.825], [6.604, 9.177, 9.016], [8.823, 3.543, 7.323], [6.92, 1.435, 0.013], [10.301, 6.588, 1.08], [0.678, 0.837, 0.77], [9.432, 8.314, 7.366], [1.944, 6.329, 10.451], [4.646, 4.436, 2.32], [0.392, 7.291, 4.75], [6.7, 4.049, 8.764], [3.337, 9.502, 3.913], [6.133, 10.279, 4.367], [4.196, 5.961, 8.02], [9.466, 0.439, 8.353], [9.1, 2.468, 10.205], [2.422, 7.001, 2.407], [1.534, 1.718, 3.774], [1.259, 2.022, 6.584], [7.223, 4.244, 0.959], [2.082, 0.911, 8.997], [1.435, 5.729, 6.883], [2.881, 8.973, 0.81], [4.694, 0.367, 9.548], [5.682, 9.295, 1.431], [7.472, 6.976, 1.774], [8.71, 9.764, 3.013], [7.673, 5.97, 6.77], [9.71, 3.996, 1.594], [7.663, 6.545, 9.499], [5.285, 7.331, 3.5], [9.843, 5.329, 8.819], [4.284, 2.064, 4.542], [3.738, 8.645, 8.603], [9.184, 0.827, 5.532], [8.766, 9.373, 0.086], [3.672, 1.229, 1.526], [5.114, 5.1, 5.478], [1.944, 3.943, 1.485], [4.074, 0.086, 6.767], [3.3, 7.216, 5.714], [7.047, 2.443, 5.213], [2.568, 4.718, 4.649], [5.005, 6.552, 0.074], [6.629, 1.998, 2.384], [10.294, 3.903, 5.094], [0.425, 8.775, 2.285], [6.449, 0.999, 7.639], [1.215, 9.356, 6.386], [5.849, 8.709, 6.702], [9.138, 1.732, 2.373], [3.233, 3.746, 7.033], [7.923, 7.71, 4.69]], "W": [[8.065, 2.674, 1.063], [8.059, 5.201, 8.343], [1.367, 7.832, 1.007], [3.557, 5.514, 6.358], [5.005, 9.792, 8.159]], "Zn": [[9.878, 9.128, 9.059], [2.6, 0.206, 0.13], [9.657, 8.256, 3.819], [1.964, 8.444, 4.688], [7.804, 0.092, 9.485], [5.713, 5.988, 1.845], [4.002, 8.444, 2.353], [2.118, 0.259, 7.199], [5.519, 1.08, 5.759], [7.659, 8.096, 6.625], [6.165, 8.095, 10.542], [4.767, 8.824, 5.103], [3.402, 7.035, 9.529], [0.096, 1.896, 5.027], [2.658, 2.782, 5.312], [9.871, 10.256, 1.48], [8.742, 7.457, 0.353], [2.873, 5.193, 2.774], [5.148, 4.991, 9.537], [0.533, 7.446, 6.824], [10.025, 10.086, 6.583], [2.817, 2.726, 8.695], [8.372, 3.952, 5.322], [8.569, 5.415, 2.298], [0.769, 5.447, 4.766], [3.726, 3.128, 1.081], [0.199, 1.492, 9.496], [5.762, 2.161, 9.077], [3.272, 0.769, 3.396], [5.488, 0.614, 1.159], [8.19, 1.692, 7.103], [6.542, 6.296, 4.758]]}}, "run_times": ["r²SCAN response to a field in our DFT code, 4 runs (99 to 102 atoms): 29 to 44 s each on one H100."]}